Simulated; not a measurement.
{"formula": "Mg4PdAu5", "space_group": "C2/m", "property": "optical response and colour of a metal", "method": {"name": "r²SCAN", "program": "dft", "known_error": "In our tests on 21 metals, its reflectance near 633 nm missed the measured one by 4 percentage points in the median, but by 19 to 28 in copper, TiN and AuAl₂, and in an earlier test by 38 in VN."}, "notes": ["The spectrum is that of independent particles, without local fields or spin–orbit coupling. The free electrons' damping isn't calculated, but taken as 0.1 eV. The transitions between bands are smeared by 0.1 eV, and their lifetimes, which would smooth peaks and dips, are left out.", "A reflectance is a flat surface's at normal incidence, and the colour is that of its mirror reflection in daylight. They and ε are means over polarisations. The film is free-standing and has that mean ε, and the sunlight is AM1.5G. The sphere is far smaller than the wavelength, and a value for a range is a mean over photon energy.", "r²SCAN puts the filled d bands of Au too high, so any transitions from them begin too low, in a true metal by some tenths of an eV.", "The lowest plasmon is taken as the first energy at which ε₁ rises through zero with an ε₂ under 2, or under 5 if that zero is sharp."], "structure": {"cell": {"a": 14.857, "b": 4.371, "c": 5.644, "beta": 111.53}, "sites": [["Mg", "4i", 0.1973, 0, 0.1047], ["Mg", "4i", 0.4068, 0, 0.6703], ["Pd", "2a", 0, 0, 0], ["Au", "2c", 0, 0, 0.5], ["Au", "4i", 0.2067, 0, 0.6106], ["Au", "4i", 0.3949, 0, 0.1532]], "relaxed_in": "r²SCAN", "starting_structure": "a calculated one from the Alexandria database"}, "values": {"unscreened_plasma_energy_of_free_electrons_eV": 6.69, "least_unscreened_plasma_energy_over_polarisations_eV": 5.93, "polarisation_of_plasmon_and_onset": "in the direction in which the crystal conducts best", "lowest_plasmon_eV": null, "interband_onset_eV": null, "reflectance_percent": {"450 nm": 70, "550 nm": 77, "633 nm": 79, "650 nm": 79}, "permittivity_at_633_nm": {"ε1": -19, "ε2": 12}, "interband_ε2": {"0.5 eV": 114, "0.75 eV": 60, "1 eV": 40, "1.25 eV": 24, "1.5 eV": 19, "2 eV": 11, "3 eV": 5.7, "5 eV": 3.8}, "plasmonic_quality_−ε1/ε2_at_633_nm": 1.5, "colour_CIELAB": {"L*": 90, "a*": 0, "b*": 5, "C*": 5}, "sunlight_absorbed_by_an_opaque_piece_percent": 20, "daylight_through_a_10_nm_film_percent": 31, "width_of_hyperbolic_range_eV": 0.0, "absorption_of_a_small_sphere_in_water_um2_per_um3": {"400 to 700 nm": 19, "700 to 1350 nm": 2.3}, "mean_interband_ε2_from_800_to_2500_nm": 45}, "ground_state": {"method": "r²SCAN", "program": "dft", "energy_above_hull_meV_per_atom": 30, "magnetic_order": "none"}, "notes_on_the_results": {"notes": ["The free electrons' plasma energy is 6.69 eV (7.2 along b, 6.8 along a and 5.9 perpendicular to the ab plane). The plasmon is given for light polarised in the direction in which the crystal conducts best. That polarisation's ε₁ first rises through zero at 7.72 eV, but with an ε₂ of 2.6 that is too damped to count as a plasmon. With such a loss a zero counts only if its width is under a fifth of its energy, and this one's width is more than that energy. That polarisation has no plasmon up to 22 eV.", "For light polarised in the direction in which the crystal conducts best, the ε₂ of the transitions between bands is already over 1 at 0.3 eV, the lowest energy that is looked at, so no onset is given.", "At 633 nm, depending on the polarisation, the reflectance runs from 77 to 81%, a contrast of 4 points.", "The absorption of a small sphere of it in water has no strong, clear peak between 0.5 and 5 eV, but rises to 101 μm² per μm³ by 5 eV. The sphere's plasmon needs ε₁ near −3.5 and a small ε₂.", "From 7.60 eV to 7.89 eV, ε₁ is negative for one polarisation and positive for another. But to count as hyperbolic it has to be larger in size than ε₂ in both, and no such range is 0.05 eV wide. Within that stretch it comes nearest at 7.70 eV, where ε is −0.09 + 2.6i at 14° from c and 0.08 + 2.3i at 36° from a."]}, "run_times": {"this_property": ["r²SCAN single point with independent-particle optics (10 atoms, 384 k-points, 134 bands, k·p interpolation between the k-points): 63 s on 16 vCPUs (AMD EPYC)."]}}